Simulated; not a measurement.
{"formula": "C8H8CuN10O4", "space_group": "P2_1/c", "property": "electric field gradients and quadrupole couplings", "method": {"name": "r²SCAN+rVV10", "program": "dft", "known_error": "In our tests on 74 crystals, none a known magnet or with a U, 83 quadrupole couplings lay typically 10% from the measured ones, but small ones can be far off, and in four salts with nearly degenerate d orbitals Fe's Mössbauer splittings were mostly 1.6 to 3 times too large."}, "notes": ["The gradients are for atoms at rest. Vzz is the tensor's principal value of largest size. A coupling is the size of eQVzz/h, for the isotope's tabulated quadrupole moment Q (Stone, IAEA, INDC(NDS)-0833, 2021). A site's number counts its element's sites in the structure's order.", "The gradients are those of the magnetic state, whose order, uneven filling of the orbitals or slight distortion can give a site a gradient or an asymmetry that the structure's symmetry forbids. Where it makes a site's atoms differ, the largest is given. An NQR line leaves out the hyperfine field of that order, which would split it.", "Our tests had no ²H, and no ¹⁴N in a molecule. Where water or a CH₃, NH₃ or NH₄ group turns, a measured coupling is an average, and can be far smaller.", "The remaining notes are on the crystal's structure and ground state.", "Without a U, the gap in r²SCAN+rVV10 of a compound with moments on an open d shell can be several times too narrow.", "r²SCAN+rVV10 can choose the wrong magnetic order, or give one to a crystal that really has none."], "caution": "Some of these results are doubtful; see the notes after them.", "values": {"sites": {"Cu": {"Vzz_1e21_V_per_m2": -10.4, "asymmetry": 0.09, "Vzz_axis": "at 89° to its shortest bond (to N)", "isotope": "63Cu", "quadrupole_coupling_size_MHz": 55.5, "highest_NQR_line_MHz": 27.8}, "C1": {"Vzz_1e21_V_per_m2": -2.11, "asymmetry": 0.15}, "C2": {"Vzz_1e21_V_per_m2": -2.49, "asymmetry": 0.42}, "C3": {"Vzz_1e21_V_per_m2": -2.84, "asymmetry": 0.09}, "C4": {"Vzz_1e21_V_per_m2": -2.09, "asymmetry": 0.04}, "O1": {"Vzz_1e21_V_per_m2": 20.8, "asymmetry": 0.89, "isotope": "17O", "quadrupole_coupling_size_MHz": 12.9, "highest_NQR_line_MHz": 3.47}, "O2": {"Vzz_1e21_V_per_m2": -21.3, "asymmetry": 0.91, "isotope": "17O", "quadrupole_coupling_size_MHz": 13.2, "highest_NQR_line_MHz": 3.55}, "N1": {"Vzz_1e21_V_per_m2": -3.69, "asymmetry": 0.86, "isotope": "14N", "quadrupole_coupling_size_MHz": 1.82, "highest_NQR_line_MHz": 1.76}, "N2": {"Vzz_1e21_V_per_m2": 3.26, "asymmetry": 0.73, "isotope": "14N", "quadrupole_coupling_size_MHz": 1.61, "highest_NQR_line_MHz": 1.5}, "N3": {"Vzz_1e21_V_per_m2": -3.87, "asymmetry": 0.41, "isotope": "14N", "quadrupole_coupling_size_MHz": 1.91, "highest_NQR_line_MHz": 1.63}, "N4": {"Vzz_1e21_V_per_m2": 0.76, "asymmetry": 0.81, "isotope": "14N", "quadrupole_coupling_size_MHz": 0.377, "highest_NQR_line_MHz": 0.36}, "N5": {"Vzz_1e21_V_per_m2": 10.4, "asymmetry": 0.18, "isotope": "14N", "quadrupole_coupling_size_MHz": 5.14, "highest_NQR_line_MHz": 4.09}, "H1": {"Vzz_1e21_V_per_m2": 2.91, "asymmetry": 0.1, "isotope": "2H", "quadrupole_coupling_size_MHz": 0.201, "highest_NQR_line_MHz": 0.156}, "H2": {"Vzz_1e21_V_per_m2": 3.02, "asymmetry": 0.09, "isotope": "2H", "quadrupole_coupling_size_MHz": 0.208, "highest_NQR_line_MHz": 0.161}, "H3": {"Vzz_1e21_V_per_m2": 2.89, "asymmetry": 0.1, "isotope": "2H", "quadrupole_coupling_size_MHz": 0.2, "highest_NQR_line_MHz": 0.154}, "H4": {"Vzz_1e21_V_per_m2": 3.13, "asymmetry": 0.15, "isotope": "2H", "quadrupole_coupling_size_MHz": 0.217, "highest_NQR_line_MHz": 0.17}}}, "structure": {"cell": {"a": 6.907, "b": 13.568, "c": 6.766, "beta": 98.76}, "sites": [["Cu", "2a", 0, 0, 0], ["C", "4e", -0.0288, 0.2221, 0.0209], ["C", "4e", 0.0845, 0.1968, 0.5038], ["C", "4e", 0.288, 0.5644, 0.2142], ["C", "4e", 0.2553, 0.1695, 0.9668], ["O", "4e", 0.19, 0.5154, 0.8526], ["O", "4e", 0.4048, 0.6176, 0.7652], ["N", "4e", 0.0796, 0.139, -0.0025], ["N", "4e", 0.2119, 0.5346, 0.3442], ["N", "4e", 0.2623, 0.2318, 0.4694], ["N", "4e", 0.3228, 0.5773, 0.8921], ["N", "4e", 0.3866, 0.6046, 0.0852], ["H", "4e", 0.0568, 0.119, 0.5129], ["H", "4e", 0.1787, 0.7176, 0.4545], ["H", "4e", 0.375, 0.123, 0.9411], ["H", "4e", 0.38, 0.1901, 0.4477]], "relaxed_in": "r²SCAN+rVV10", "starting_structure": "a measured one from the Crystallography Open Database"}, "ground_state": {"method": "r²SCAN+rVV10", "program": "dft", "energy_above_hull_meV_per_atom": 445, "magnetic_order": "ferromagnetic", "kind_of_order_is_decided_in_this_method": false}, "notes_on_the_results": {"notes": ["Among the atoms of Cu, Vzz lies along 2 different directions.", "By Löwdin's projections, Cu's d orbitals hold 9.27 electrons, and dxy + dx²−y² − (dxz + dyz)/2 − dz² is −0.60, with z along the axis of Vzz. These counts move charge from anions to cations, so they compare only between sites with like neighbours, and to about 0.03 electron. A positive imbalance makes Vzz more positive, but uneven p orbitals, which aren't counted, often outweigh it.", "Where the asymmetry is near 1, Vzz's sign and axis say little.", "The remaining notes are on the crystal's structure and ground state.", "Its volume ends 5% smaller and its cell's c ends 6% shorter than in the measured structure from which it began. The calculation leaves out thermal and zero-point expansion.", "The magnetic order is undecided, since the lowest states are too close to rank with confidence."]}, "run_times": {"this_property": ["r²SCAN+rVV10 single point with electric field gradients (62 atoms, 72 k-points, spin-polarised): 2.2 min on 16 vCPUs (Intel Xeon).", "r²SCAN+rVV10 single point (62 atoms, 72 k-points, spin-polarised): 2.9 min on 16 vCPUs (Intel Xeon).", "Together these used 82 vCPU-minutes."]}}